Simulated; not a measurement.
{"formula": "Cs2Se", "space_group": "Fdd2", "property": "electric field gradients and quadrupole couplings", "method": {"name": "r²SCAN+rVV10", "program": "dft", "known_error": "In our tests on 74 crystals, 83 quadrupole couplings of various elements lay typically 10% from the measured ones, and within 25% four times in five, though small ones can be far off."}, "notes": ["The gradients are for atoms at rest. Vzz is the tensor's principal value of largest size. A coupling is the size of eQVzz/h, for the isotope's tabulated quadrupole moment Q (Stone, IAEA, INDC(NDS)-0833, 2021).", "The remaining notes are on the crystal's structure and ground state.", "A real form can lie above another if it is made at high pressure or temperature. DFT can also misrank two forms, as r²SCAN puts rutile above anatase, and hcp Co above bcc.", "The gap in r²SCAN+rVV10 is typically 20 to 30% too narrow, by our tests."], "caution": "Some of these results are doubtful; see the notes after them.", "values": {"sites": {"Cs": {"Vzz_1e21_V_per_m2": -7.42, "asymmetry": 0.98, "isotope": "133Cs", "quadrupole_coupling_size_MHz": 0.615, "highest_NQR_line_MHz": 0.118}, "Se": {"Vzz_1e21_V_per_m2": 2.27, "asymmetry": 0.09}}}, "structure": {"cell": {"a": 10.823, "b": 18.83, "c": 5.422}, "sites": [["Cs", "16b", 0.0689, 0.1847, 0], ["Se", "8a", 0, 0, 0.2374]], "relaxed_in": "r²SCAN+rVV10", "starting_structure": "a calculated one from the Materials Project"}, "ground_state": {"method": "r²SCAN+rVV10", "program": "dft", "energy_above_hull_meV_per_atom": 78, "magnetic_order": "none"}, "notes_on_the_results": {"notes": ["Where the asymmetry is near 1, Vzz's sign and axis say little.", "The remaining notes are on the crystal's structure and ground state.", "The crystal lies 78 meV per atom above another structure of this formula, one from the Materials Project in space group Pnma."]}, "run_times": {"this_property": ["r²SCAN+rVV10 single point with electric field gradients (6 atoms, 160 k-points): 24 s on 4 vCPUs (AMD EPYC)."]}}